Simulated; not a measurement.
{"formula": "Ba6AsTe2I3", "space_group": "C2/m", "property": "orbital make-up of the electronic states", "method": {"name": "r²SCAN+rVV10, with Löwdin's projections of the states", "program": "our DFT code", "known_error": "In our tests on 61 crystals, our DFT code and VASP agreed within 0.05 eV on a centre and 1 point on a share nine times in ten, but another choice of orbitals often changes a share by 10 to 60% of itself, and typically moves a centre by 0.1 eV, or by 0.3 for an early metal's d and 0.7 for a metal's p."}, "notes": ["Our DFT code projects the states on free atoms' orbitals, made orthogonal by Löwdin's method, and our own script averages over energy, so counts and shares are approximate.", "A shell's centre is the mean energy of the middle 80% of its filled states, over all its element's atoms, and its marks are the means around their 10% and 90% points. Its count includes its share of the bonds, so a formally empty shell has one too.", "Energies are from the Fermi level, and states are counted down to −17 eV. A shell may have gaps between its marks, so its centre is a mean and needn't be a level. Weight in a distant band can pull a mark far out, and the centre too.", "Densities of states are of both spins, and are converged to about 5%, except beside narrow peaks and in dips. Those at the Fermi level are averaged over about 0.1 eV, so beside a steep edge they take in its tail.", "The rest of the states lies in shells that aren't named, such as most elements' outer s, or in no orbital, as between the atoms. Most metals' empty p shells aren't projected on, so their neighbours' counts and shares take in part of that weight.", "The empty d shell of Ba is projected on for the shares, and not for the counts.", "The d shell of Ba is wide enough to take in part of the neighbours' states, so its weight at the Fermi level can be too high.", "These states are calculated without spin–orbit coupling, which would split Ba 5p, I 5p and Te 5p."], "values": {"filled_shells": {"Ba 5p": {"electrons_per_atom": 6.0, "centre_eV": -14.94, "lower_mark_eV": -15.3, "upper_mark_eV": -14.5}, "As 4s": {"electrons_per_atom": 1.8, "centre_eV": -10.17, "lower_mark_eV": -11.3, "upper_mark_eV": -10.1}, "As 4p": {"electrons_per_atom": 5.0, "centre_eV": -2.25, "lower_mark_eV": -2.7, "upper_mark_eV": -2.2}, "Te 5s": {"electrons_per_atom": 1.8, "centre_eV": -11.8, "lower_mark_eV": -13.2, "upper_mark_eV": -11.8}, "Te 5p": {"electrons_per_atom": 5.4, "centre_eV": -3.56, "lower_mark_eV": -4.0, "upper_mark_eV": -3.3}, "I 5p": {"electrons_per_atom": 5.7, "centre_eV": -5.53, "lower_mark_eV": -5.9, "upper_mark_eV": -5.2}}, "states_at_the_fermi_level_per_eV_per_atom": 0.39, "mean_states_per_eV_per_atom_in_ranges_from_the_fermi_level": {"−1.5 to 0 eV": 0.11, "−0.3 to 0 eV": 0.32, "0 to 0.3 eV": 0.49, "0 to 1.5 eV": 0.71}, "shares_at_the_fermi_level_percent": {"Ba 5d": 89, "I 5p": 2, "Te 5p": 2, "As 4p": 1, "the rest": 6}, "states_at_the_fermi_level_per_eV_per_atom_of_its_element": {"Ba 5d": 0.7, "As 4s": 0.001, "As 4p": 0.048, "Te 5s": 0.001, "Te 5p": 0.035, "I 5p": 0.032}}, "structure": {"cell": {"a": 8.522, "b": 14.704, "c": 8.492, "beta": 109.41}, "sites": [["Ba", "4i", 0.2401, 0, 0.7722], ["Ba", "8j", 0.2326, 0.1584, 0.2237], ["As", "2a", 0, 0, 0], ["Te", "4g", 0, 0.3343, 0], ["I", "2d", 0, 0.5, 0.5], ["I", "4h", 0, 0.1727, 0.5]], "relaxed_in": "r²SCAN+rVV10", "starting_structure": "a calculated one from the Alexandria database"}, "ground_state": {"method": "r²SCAN+rVV10", "program": "our DFT code", "energy_above_hull_meV_per_atom": 0, "magnetic_order": "none"}, "notes_on_the_results": {"notes": ["Within 1.5 eV of the Fermi level the density of states, per eV and atom and averaged over about 0.1 eV, is highest (0.95) at +1.30 eV. Unaveraged, it is under 0.002, as in a gap or a very light band, from about −2.14 to −0.74 eV."]}, "run_times": {"this_property": ["Our DFT code, r²SCAN+rVV10 single point with density of states, 2 runs (12 atoms, 5×5×5 k-mesh, 800-point k-mesh for the density of states): 2.1 to 2.9 min each on 16 vCPUs (Intel Xeon).", "Of these, the runs added for the analysis of the shells (methods run: r²SCAN+rVV10) used 46 vCPU-minutes.", "Of these, the runs added for the analysis of the Fermi level (methods run: r²SCAN+rVV10) used 33 vCPU-minutes.", "A calculation may also rest on runs that weren't added for it."]}}